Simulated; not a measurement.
{"formula": "Pb2WO5", "space_group": "C2/m", "property": "Seebeck coefficient against doping and temperature", "of": {"carriers": "holes"}, "method": {"name": "Boltzmann equation at a constant relaxation time, on r²SCAN's bands with spin–orbit coupling", "program": "The DFT code and BoltzTraP2 26.3.1", "known_error": "In our only tests with gaps over 1 eV in r²SCAN, on three oxides and TiCoSb, whose gaps reach 2.2 eV, it fell short of all 14 measured coefficients, typically by a third."}, "notes": ["BoltzTraP2 interpolated the bands from 207 k-points that symmetry leaves distinct, and misses further points near the edges by about 1 meV.", "Each mass is that of one parabolic band with as many holes and the same conductivity or Seebeck coefficient.", "While one sign of carrier conducts, the coefficient depends on how the relaxation time changes with energy, and not on its length. The second set of values has scattering in proportion to the density of states, which in doped crystals missed measurements by more, nearly always falling short, and sometimes had the wrong sign.", "The highest power factor is sought among the dopings of 10¹⁷ to 10²¹ per cm³ that give the coefficient the carriers' own sign, and leave the Fermi level within 0.5 eV of the gap.", "Doping only moves the Fermi level in the static crystal's bands, which is crude at 10²¹ per cm³. Phonon drag and polarons are left out, and whether the crystal can be so doped or so heated isn't calculated.", "The remaining notes are on the crystal's structure and ground state.", "In a wide-gap oxide of Ti, V, Nb, Ta, Mo or W, the gap in r²SCAN is typically 0 to 15% below the measured edge of absorption, by our tests.", "With spin–orbit coupling a gap in r²SCAN is usually too narrow, so it needn't be nearer the real one than the gap without."], "caution": "Some of these results are doubtful; see the notes after them.", "structure": {"cell": {"a": 14.28, "b": 5.835, "c": 7.381, "beta": 113.32}, "sites": [["Pb", "4i", 0.0111, 0, 0.253], ["Pb", "4i", 0.3649, 0, 0.8864], ["W", "4i", 0.3315, 0, 0.3396], ["O", "4g", 0, 0.2471, 0], ["O", "4i", 0.2008, 0, 0.304], ["O", "4i", 0.411, 0, 0.599], ["O", "8j", 0.1446, 0.2568, 0.7801]], "relaxed_in": "r²SCAN", "starting_structure": "a calculated one from the Materials Project"}, "values": {"net_doping_per_cm3": [1e+18, 1e+19, 1e+20, 1e+21], "seebeck_coefficient_microvolt_per_K": {"300 K": [644, 445, 247, 62], "600 K": [698, 499, 301, 103], "900 K": [729, 531, 332, 134]}, "seebeck_coefficient_with_scattering_by_density_of_states_microvolt_per_K": {"300 K": [632, 434, 236, 45], "600 K": [679, 480, 281, 75], "900 K": [705, 507, 308, 104]}, "seebeck_coefficient_by_axis_microvolt_per_K": {"best conducting": {"300 K": [646, 448, 250, 63], "600 K": [699, 500, 302, 102], "900 K": [728, 529, 331, 130]}, "second": {"300 K": [640, 442, 244, 58], "600 K": [693, 494, 296, 98], "900 K": [724, 525, 327, 128]}, "third": {"300 K": [675, 478, 284, 123], "600 K": [803, 605, 409, 224], "900 K": [856, 658, 460, 261]}}, "conductivity_over_relaxation_time_1e18_per_ohm_m_s": {"300 K": [0.012, 0.12, 1.2, 11], "600 K": [0.011, 0.11, 1.0, 8.7], "900 K": [0.0082, 0.082, 0.8, 6.7]}, "conductivity_over_relaxation_time_by_axis_1e18_per_ohm_m_s": {"best conducting": {"300 K": [0.02, 0.2, 2.0, 18], "600 K": [0.017, 0.17, 1.7, 14], "900 K": [0.013, 0.13, 1.3, 11]}, "second": {"300 K": [0.017, 0.17, 1.7, 14], "600 K": [0.014, 0.14, 1.4, 11], "900 K": [0.011, 0.11, 1.0, 8.5]}, "third": {"300 K": [0.00031, 0.0031, 0.032, 0.45], "600 K": [0.00046, 0.0046, 0.047, 0.62], "900 K": [0.00063, 0.0063, 0.064, 0.74]}}, "fermi_level_below_the_valence_band_top_eV": {"300 K": [-0.14, -0.08, -0.02, 0.1], "600 K": [-0.32, -0.2, -0.08, 0.08], "900 K": [-0.53, -0.35, -0.17, 0.04]}, "conductivity_mass_in_electron_masses": {"300 K": [2.3, 2.3, 2.3, 2.6], "600 K": [2.7, 2.7, 2.7, 3.2], "900 K": [3.4, 3.4, 3.5, 4.2]}, "seebeck_mass_in_electron_masses": {"300 K": [3.2, 3.2, 3.1, 2.1], "600 K": [2.4, 2.4, 2.4, 1.9], "900 K": [2.1, 2.1, 2.0, 1.7]}, "highest_power_factor_over_relaxation_time_1e10_W_per_m_K2_s": {"300 K": 8.6, "600 K": 13, "900 K": 14}, "doping_at_that_power_factor_per_cm3": {"300 K": 2e+20, "600 K": 4e+20, "900 K": 5e+20}, "seebeck_coefficient_at_that_power_factor_microvolt_per_K": {"300 K": 172, "600 K": 185, "900 K": 193}, "gap_of_these_bands_eV": 3.24}, "ground_state": {"method": "r²SCAN", "program": "dft", "energy_above_hull_meV_per_atom": 5, "magnetic_order": "none"}, "notes_on_the_results": {"notes": ["The bands have a gap of 3.24 eV, against a gap of 3.36 eV without spin–orbit coupling.", "Within 0.3 eV of their top, the valence bands have maxima at the zone-boundary point k = (0.5, 0.5, 0) (one valley) and at the zone-boundary point k = (1, 0, −0.5) (one valley, 0.23 eV lower). Here k is in the reciprocal axes of the conventional cell. Valleys with a barrier of under 15 meV between them count as one.", "The values without an axis are for grains of all orientations side by side. In so low a symmetry the axes are the conductivity's principal ones, which are found anew at each doping and temperature. It can conduct under 5% as well along the third as it does at best, so the coefficient there is of little use."]}, "run_times": {"this_property": ["r²SCAN+SOC single point with band energies, 3 runs (16 atoms, 36 k-points): from 20 s (bands at 40 k-points) to 75 s (bands at 177 k-points) on 16 vCPUs (AMD EPYC), summing to 1.9 min.", "BoltzTraP2, band interpolation and Boltzmann transport (16 atoms, 9 bands, 207 irreducible k-points): 5 s on 4 vCPUs (Intel Xeon).", "BoltzTraP2, band interpolation and search for valleys (16 atoms, 9 bands, 207 irreducible k-points): 3 s on 4 vCPUs (Intel Xeon).", "Together these used 31 vCPU-minutes."]}}